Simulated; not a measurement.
{"formula": "K8TiAs4", "space_group": "Fd-3m", "property": "lattice thermal conductivity", "of": {"temperature_K": 600}, "method": {"name": "the phonons' Boltzmann equation with three-phonon, four-phonon and isotope scattering, and wave-like tunnelling between branches, on forces from r²SCAN+rVV10", "program": "The DFT code, phono3py 4.13 and FourPhonon 1.3, with our own scripts for the force constants", "known_error": "In our tests near 300 K, some in PBEsol, crystals that were too anharmonic for this method or had imaginary modes came out at 0.3 to 4 times the measured value."}, "notes": ["The crystal is taken as perfectly ordered, and any mixing of its elements on one kind of site, as in a solid solution, would usually lower the conductivity, and greatly if their masses differ widely.", "An element's sites are numbered in the order in which the structure lists them.", "Wavevectors q are in the reciprocal axes of the conventional cell."], "caution": "Some of these results are doubtful; see the notes after them.", "values": {"conductivity_W_per_m_K": null}, "structure": {"origin_choice": 2, "cell": {"a": 15.202}, "sites": [["K", "16c", 0, 0, 0], ["K", "48f", 0.4029, 0.125, 0.125], ["Ti", "8a", 0.125, 0.125, 0.125], ["As", "32e", 0.222, 0.222, 0.222]], "relaxed_in": "r²SCAN+rVV10", "starting_structure": "a guess, made by putting other elements into another crystal's structure, and relaxing or resizing it with learned potentials"}, "ground_state": {"method": "r²SCAN+rVV10", "program": "dft", "energy_above_hull_meV_per_atom": 0, "magnetic_order": "none"}, "notes_on_the_results": {"notes": ["The conductivity isn't settled, since in displacements as large as thermal motion's at 600 K the cubic forces are 32.9% of the harmonic ones, and we trust force constants of the lattice at rest only up to 30%. Its phonons' widths are on average 4.9% of their frequencies. The fitted force constants give no imaginary phonon.", "The solution itself came to 0.63 W/(m K), as a mean over directions. That and the figures below may be far off, and count as no values. In our tests, crystals that were too anharmonic mostly came out at 0.4 to 0.9 times their measured conductivities, but CuI at 4 times. The force constants were fitted to the forces in 30 randomly displaced supercells, with Born charges found by perturbation theory with r²SCAN.", "The heat capacity is 1.22 MJ/(m³ K). In displacements as large as classical thermal motion's, the cubic forces are 33% of the harmonic ones. The strongest bonds set that figure, which says little of a loosely held atom. Over all the modes, most of which carry little heat, the phonons' widths are on average 4.9% of their frequencies, and would be 3.2% without four-phonon scattering. Four-phonon collisions make 13% of the scattering of those that carry the heat.", "Half of the heat is carried by phonons below 29 cm⁻¹, and nine tenths below 92, in a spectrum that reaches 275 and whose widest gap runs from 186 to 255. Half is carried by free paths of over 9.8 nm, in modes that hold 0.75% of the heat capacity. Half is carried by phonons that are faster than 1.9 km/s, and half by those that live longer than 4.2 ps. These medians follow whichever modes still carry the heat, so more scattering can raise them.", "By frequency, in steps of 20 cm⁻¹ from zero, the shares of the heat are 23, 44, 11, 8, 6 and 4%, with 3% above 120. By branch, counted from the lowest at each wavevector, the first 6 carry 24, 25, 24, 2, 2 and 3%, and the other 72 together 20%.", "These are the 8 modes with the largest shares of the heat on this mesh of 343 wavevectors, each with its number of equivalent wavevectors, its frequency, speed and lifetime, and their joint share: branch 3 at q = (1/7, 1/7, 1/7), ×8, 20 cm⁻¹, 3.7 km/s, 10 ps, 7.1%; branch 2 at q = (1/7, 1/7, 1/7), ×8, 10 cm⁻¹, 1.9 km/s, 32 ps, 5.6%; branch 1 at q = (1/7, 1/7, 1/7), ×8, 10 cm⁻¹, 1.9 km/s, 32 ps, 5.6%; branch 3 at q = (2/7, 0, 0), ×6, 21 cm⁻¹, 3.3 km/s, 12 ps, 4.8%; branch 3 at q = (3/7, 1/7, 1/7), ×24, 36 cm⁻¹, 3.1 km/s, 3.7 ps, 3.8%; branch 1 at q = (3/7, 1/7, 1/7), ×24, 21 cm⁻¹, 2.2 km/s, 7.4 ps, 3.7%; branch 1 at q = (2/7, 2/7, 0), ×12, 16 cm⁻¹, 1.8 km/s, 16 ps, 3.0%; branch 2 at q = (3/7, 1/7, 1/7), ×24, 21 cm⁻¹, 1.9 km/s, 7.0 ps, 2.8%. The modes nearest Γ also stand for the longer waves that the mesh misses, so their shares, and those of the lowest frequencies, depend on the mesh.", "It would be 13% higher without four-phonon scattering, the same with one isotope of each element, and the same by relaxation times, which treat every collision as resisting the flow. Tunnelling between modes gives 38% of it, or 0.24 W/(m K), which is left out of the shares of the heat above. Our own correction for the longest sound waves, which phono3py's mesh samples poorly, gives 9% of the conductivity. In grains of 100 nm, whose walls scatter every phonon, it is 0.56 W/(m K), or 89% as much. That includes 0.23 W/(m K) of tunnelling, which was calculated again with the walls' scattering added to the modes' widths. Of the heat in those grains, tunnelling aside, half is carried below 32 cm⁻¹ and nine tenths below 97, and the lowest three branches carry 68%. Tunnelling isn't calculated again for the mean values without four-phonon scattering and with one isotope of each element, but is held at 0.24 W/(m K).", "By the fitted force constants, the lowest optical mode at Γ is 63 cm⁻¹, with 77% of its kinetic energy on K (77% on K2) and 23% on As; and the lowest mode of the waves that double the cell, at L, is 28 cm⁻¹, moving the atoms mostly across the wavevector, with 49% of its kinetic energy on As and 43% on K (30% on K2 and 13% on K1). Under 40 cm⁻¹ the fit can be off by tens of cm⁻¹, and can hide a weak instability. A mode can be low because its atoms are heavy, so these shares needn't show which atom is held most loosely.", "At 600 K its phonons are strongly damped. Heat then also shifts their frequencies, which is left out, and can change the value by a third or more.", "A separate calculation of its harmonic spectrum, by frozen waves, found no imaginary mode at its own wavevectors.", "The remaining notes are on the crystal's structure and ground state.", "At its size, the gap in r²SCAN+rVV10 is typically 20 to 40% too narrow, by our tests, and can be under half the real one."]}, "run_times": {"this_property": ["Drawing of randomly displaced supercells: 1 s on 4 vCPUs (AMD EPYC).", "r²SCAN+rVV10 single point, 34 runs: from 14 s (78 atoms, 4 k-points) to 3.8 min (130 atoms, 2×2×2 k-mesh) on 16 vCPUs, summing to 41 min.", "r²SCAN DFPT permittivity and Born charges with their ground state (26 atoms, 4×4×4 k-mesh, further k-points of its own for the field's response): 59 s on 16 vCPUs (Intel Xeon).", "phono3py and FourPhonon, phonon Boltzmann transport with three-phonon scattering and randomly sampled four-phonon processes, after a fit of force constants to given forces (26 atoms, 343 three-phonon q-points): 1.7 min on 16 vCPUs (AMD EPYC).", "Together these used 12 vCPU-hours."]}}